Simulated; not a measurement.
{"formula": "LaNiO2", "space_group": "P4/mmm", "property": "relaxed structure and ground state", "method": {"name": "r²SCAN+U (U = 2.4 eV on Ni)", "program": "dft", "in_general": "The crystal is relaxed with density functional theory in a plane-wave PAW code, using r²SCAN+U, with spin. That is r²SCAN, a meta-GGA functional, with Dudarev's U of 1.4 eV on Ti, 1 eV on V, 1 eV on Cr, 1.7 eV on Mn, 2.5 eV on Fe, 2.3 eV on Co, 2.4 eV on Ni, 2.7 eV on Mo and 3 eV on W. DFT starts from a learned potential's guess (PET-MAD or PET-OMat) where that lies near the starting structure, and from the starting structure too where the guess goes far. A few collinear magnetic orders are tried wherever a moment survives, and the relaxation keeps the starting symmetry unless such an order, or an order of the orbitals, lowers it. All this is at 0 K, for perfectly ordered crystals, without zero-point energy, spin–orbit coupling or long-range dispersion forces. Each U acts on the metal's d orbitals, made orthogonal to its neighbours' orbitals. Shinagawa et al. fitted the values to oxides' enthalpies and cathodes' voltages (2026, arXiv:2611.35542), and we refitted V's and Fe's to measured enthalpies, since theirs act on other orbitals and are too strong on these. With a U the d electrons can settle in several states. So where a magnetic ion's electrons have a choice of orbitals, or a magnet has little or no gap, the DFT code searches for the lowest state within the cell. Where its orbitals have less symmetry than the crystal, the atoms are free to follow. Bonding puts some charge into orbitals that are formally empty, most often under 0.4 of an electron for each orbital and spin, but up to about 0.75 in those that point at the anions around trivalent or tetravalent Mn or Ni. So a d shell's printed occupations add up to more than its ion's count, by about 0.3 for a divalent ion in an oxide, 1 for a trivalent one, 2 for a tetravalent one, and 2 to 4.5 where it is formally empty.", "caveats": ["The reference energies of O₂, F₂, Cl₂ and each metal with a U, and most values of U, were fitted to measured formation enthalpies, which may have included this crystal's."]}, "caution": "Some of these results are doubtful; see the notes after them.", "values": {"volume_Å3_per_atom": 13.25, "density_g_per_cm3": 7.19, "formation_energy_eV_per_atom": -2.436, "band_gap_eV": 0.0, "magnetic_order": "antiferromagnetic", "net_spin_moment_μB_per_formula_unit": 0.0, "largest_atomic_spin_moment_μB": 1.07}, "structure": {"cell": {"a": 3.984, "c": 3.339}, "sites": [["La", "1a", 0, 0, 0], ["Ni", "1d", 0.5, 0.5, 0.5], ["O", "2e", 0, 0.5, 0.5]], "relaxed_in": "r²SCAN+U (U = 2.4 eV on Ni)", "starting_structure": "a calculated one from the Materials Project", "before_relaxation": {"space_group": "P4/mmm", "cell": {"a": 4.002, "c": 3.339}, "sites": [["La", "1a", 0, 0, 0], ["Ni", "1d", 0.5, 0.5, 0.5], ["O", "2e", 0, 0.5, 0.5]]}}, "notes_on_the_results": {"notes": ["Relaxed LaNiO₂: space group P4/mmm, 4 atoms in the primitive cell, 13.25 Å³ per atom, 7.19 g/cm³", "Neighbours: La has 8 O at 2.60 Å and 8 Ni at 3.27 Å [LaO₈ cube]. Ni has 4 O at 1.99 Å and 8 La at 3.27 Å. O has 2 Ni at 1.99 Å (180° apart) and 4 La at 2.60 Å. The shortest La–La distance is 3.34 Å and Ni–Ni 3.34 Å.", "Formation energy: −2.436 eV per atom, from double hcp La (space group P6_3/mmc), Ni's fitted energy and O₂'s fitted energy.", "Magnetism: antiferromagnetic, with no net moment. Spins are parallel out to 3.34 Å, and opposed in all of the Ni–Ni pairs at 3.98 Å and in all at 5.20 Å. The spins form alternating (110) layers, 2.8 Å apart. The pairs that O bridges at over 140° are Ni–O–Ni at 3.98 Å (180°), all opposed. The moments within atomic spheres, whose radii are about 0.4 of each atom's shortest bond and so grow with it, are Ni ±1.07 μB.", "This is the lowest state found from ten collinear starts. On the structure relaxed from parallel spins, rougher runs with fewer k-points give the states these energies in meV per Ni, by the share of Ni–Ni pairs that are opposed: this order (none at 3.35 Å and all at 3.98 Å), −50; all at 3.35 Å and all at 3.98 Å, −41; half at 3.35 Å and all at 3.98 Å, −37; none at 3.35 Å and half at 3.98 Å, −22; parallel, 0. With each relaxed and with the full k-points, this state lies 50 meV per Ni below parallel spins. The list leaves out further states, from −19.9 up.", "Occupations of the d shells' natural orbitals, out of 1 for each spin, with U = 2.4 eV on Ni: Ni, majority 0.99, 0.98 × 3, 0.92 and minority 0.98, 0.97 × 2, 0.70, 0.16.", "These electrons may settle in several states, and this is the lowest that a search found in this cell.", "Band gap (r²SCAN+U): none, as the valence and conduction bands overlap, by at least 0.07 eV. The density of states at the Fermi level, averaged over about 0.1 eV, is 0.11 per eV per atom."]}, "run_times": {"this_calculation": ["r²SCAN+U single point, 21 runs: from 3 s (4 atoms, 300 k-points, light settings) to 20 s (8 atoms, 882 k-points, spin-polarised) on 4 vCPUs, summing to 2.2 min.", "r²SCAN+U search for the lowest filling of the orbitals, 3 runs (spin-polarised, light settings): from 3 s (8 atoms, 45 k-points) to 9 s (4 atoms, 54 k-points) on 4 vCPUs, summing to 19 s.", "r²SCAN+U relaxation, 3 runs (spin-polarised, 5 steps): from 8 s (4 atoms, 686 k-points) to 56 s (8 atoms, 882 k-points) on 4 vCPUs, summing to 90 s.", "r²SCAN+U single point with band energies, 2 runs (8 atoms, 882 k-points, spin-polarised): 13 s (bands at 213 k-points) and 17 s (bands at 619 k-points) on 16 vCPUs.", "r²SCAN+U single point with band energies (8 atoms, 882 k-points, bands at 20 k-points, spin-polarised): 11 s on 4 vCPUs (AMD EPYC).", "Together these used 25 vCPU-minutes."]}}